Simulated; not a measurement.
{"formula": "CaZrV2O8", "space_group": "I-4m2", "property": "point defect", "of": {"defect": "Zr vacancy"}, "method": {"name": "HSE06 supercell at one k-point, with the atoms held where r²SCAN left them after a search in PBEsol, and corrected for its size", "program": "VASP 6.6.1, with our DFT code for the band gap and the permittivities, and pydefect 0.10.1 for the correction", "known_error": "This sort of defect wasn't checked systematically, but donors' levels deeper than 0.1 eV were 0.3 eV from measured ones on average, and anion vacancies' 0.5 eV; it binds localised holes less deeply than our study in r²SCAN, by up to 2 eV in the widest gaps."}, "notes": ["Charges from +2 to −4 were calculated, in a supercell of 72 atoms whose images lie 9.9 Å apart. There, at one mean-value k-point, away from Γ, VASP relaxed 40 defect structures with PBEsol, and then, with r²SCAN, the best at each charge that the defect held. A relaxation stops, often at its first step in the second functional, once it is predicted to gain under 4 meV more in the first or 8 meV in the second, and that gain is counted. One that runs out of steps may have up to 50 meV left. The size correction (after Kumagai and Oba) uses a static permittivity of 13 to 21 by axis.", "The remaining notes are on the crystal's structure and ground state.", "In our tests on thirteen oxides of pentavalent V, the gap in r²SCAN was from 13% narrower than the measured one to 30% wider, and more often wider."], "caution": "Some of these results are doubtful; see the notes after them.", "structure": {"cell": {"a": 7.011, "c": 6.143}, "sites": [["Ca", "2a", 0, 0, 0], ["Zr", "2c", 0, 0.5, 0.25], ["V", "2b", 0, 0, 0.5], ["V", "2d", 0, 0.5, 0.75], ["O", "8i", 0.1964, 0, 0.6649], ["O", "8i", 0.3219, 0, 0.0612]], "relaxed_in": "r²SCAN", "starting_structure": "a calculated one from the Materials Project"}, "values": {"stable_charges": null, "transition_levels": null}, "ground_state": {"method": "r²SCAN", "program": "our DFT code", "energy_above_hull_meV_per_atom": 0, "magnetic_order": "none"}, "notes_on_the_results": {"notes": ["VASP then ran HSE06 on eight of the defect's structures and on the perfect cell, with the atoms held. Those are the states that were stable in r²SCAN or might become so, and the hybrid hasn't tested any other charge. The valence-band top is the perfect cell's highest level, moved by r²SCAN's step from its k-point to the true top, and the gap of 4.0 eV is HSE06's by our DFT code.", "Its levels in HSE06 aren't settled, since not every run finished soundly.", "Counting from the valence-band top, the study from r²SCAN's energies, in the same gap, has (+2/+1) at 0.61 eV; (+1/0) at 1.11 eV; (0/−1) at 1.47 eV; (−1/−3) unsettled at 1.78 eV; (−3/−4) at 2.22 eV. That study's energy at a charge of −3 isn't plain r²SCAN's, whose self-interaction tends to spread a carrier. The trapped hole's energy is taken from its orbital, as calculated in the same structure without that carrier.", "These further numbers aren't settled. By HSE06's own states, at +2, +1, 0, −1, −2, −3 and −4, (+2/+1) lies 0.74 eV above the valence-band top, (+1/0) lies 1.18 eV above the valence-band top, (0/−1) lies 1.54 eV above the valence-band top, the metastable (−3/−4) lies 1.94 eV above the valence-band top, (−1/−2) lies 1.99 eV below the conduction-band bottom and (−2/−4) lies 1.95 eV below the conduction-band bottom."]}, "run_times": {"this_property": ["Our DFT code, r²SCAN single point (12 atoms, 4×4×4 k-mesh): 4 s on 4 vCPUs (AMD EPYC 9R45).", "Our DFT code, HSE06 single point with band energies (12 atoms, 4×4×4 k-mesh, bands at 1 k-point): 28 s on 16 vCPUs (AMD EPYC).", "Our DFT code, r²SCAN single point with band energies (12 atoms, 5×5×5 k-mesh, bands at 4 k-points): 8 s on 4 vCPUs (AMD EPYC).", "Our DFT code, r²SCAN DFPT Γ-point phonons, permittivity and Born charges with their ground state (12 atoms, 5×5×5 k-mesh, further k-points of its own for the field's response): 1.8 min on 4 vCPUs (Intel Xeon Platinum 8488C).", "pydefect, finite-size charge corrections, 51 runs: 2 to 5 s each on 4 vCPUs, summing to 2.4 min.", "Its runs, timed or not, include those on the perfect crystal, and the semilocal search for the defect's structures."]}}